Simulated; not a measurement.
{"material": "amorphous Ba₀.₇Sr₀.₃O₁ on 4H-SiC", "family": "amorphous insulators on GaN and silicon carbide", "design": {"channel": "4H-SiC", "host": "Ba", "guest": "Sr", "share": 0.3, "nitrogen": 0}, "what": "one cell of amorphous Ba₀.₇Sr₀.₃O₁", "formula": "Ba32Sr14O46", "method": "Quenched from the melt with the learned potential PET-MAD, which also gave the vibrations, and relaxed with its cell in r²SCAN (our DFT code). The gap with vibrations is from one snapshot, so its difference from the gap at rest is noisy. A gap is at Γ. It passes over one filled level for every 20 anions, and up to as many empty ones that are spread over fewer than ten atoms. Our DFT code is version 0.2.0, and VASP is version 6.6.1, in our patched build r10. PET-MAD gives forces in two ways, as the gradient of its energy and by a quicker direct prediction, which needn't agree with it. This cell was quenched with the gradient, and the glasses in the method's own check against measurements with the direct forces. The optical permittivity is from r²SCAN in VASP.", "check_against_measurements": {"summary": "Barriers for holes were compared with 18 photoemission values from three groups, mostly of simple oxides on GaN. A change of insulator within one group's values was 0.63 eV off, against 1.03 eV for predicting no change, but among the metal oxides alone it was hardly better than predicting no change. Barriers for electrons failed the same check (1.6 eV off, no better than no change), and oxynitrides, the interface's own dipole and the other properties are unchecked.", "properties": {"barrier for holes": {"bar": "missed, with an error in a change of 0.63 eV, where 0.5 was allowed and predicting no change gives 1.03", "least_change_taken_as_resolved": "0.65 eV"}}, "failed": {"barrier for electrons": "an error in a change of 1.63 eV, against a bar of 0.50 and 1.60 for predicting no change"}}, "known_limit": "Against 12 measured cases on GaN and SiC, ten of this method's conduction edges were within about 0.8 eV, as often high as low. MgO's was about 3 eV too low, and that of an oxide of Al and Ti 1.5 eV too high. So a change in the barrier for electrons between insulators was no better than predicting none.", "caveats": ["By our own rule, a cell is partly crystallised if its cations' strongest Bragg peak is over half a perfect crystal's. Glassy ones have 0.15 to 0.4 of it, and some lie between.", "The hybrid's gaps of these glasses can miss those of real films by about 2 eV either way. Silica's is 9.9 eV against a measured 8.9 (Afanas'ev and Stesmans, 2000), and MgO's barriers on GaN are 2.3 eV for holes and 0.1 for electrons, against a measured 1.2 and 2.8 (Supardan and colleagues, 2019)."], "quench_ps": 13.8, "partly_crystallised": false, "density_g_cm3": 4.988, "optical_permittivity_zz": 3.633, "gap_ev": {"r2scan": 2.323, "hse06": 3.183, "dielectric_dependent_pbe0": 4.104, "dielectric_dependent_pbe0_with_vibrations": 4.035}, "cations": {"Ba": {"anions_around": 4.75, "median_bond_angstrom": 2.646}, "Sr": {"anions_around": 5.071, "median_bond_angstrom": 2.497}}, "largest_force_left_ev_angstrom": 0.128, "structure_from_learned_potential": {"lattice_angstrom": [[12.955, 0.0, 0.0], [0.0, 12.955, 0.0], [0.0, 0.0, 12.955]], "sites_fractional": [["Ba", 0.7013, 0.5336, 0.7546], ["Ba", 0.1989, 0.4417, 0.4734], ["O", 0.0122, 0.1965, 0.7078], ["O", 0.5899, 0.7538, 0.935], ["Ba", 0.0156, 0.6201, 0.7946], ["Sr", 0.7848, 0.381, 0.4378], ["Ba", 0.9208, 0.8319, 0.0526], ["O", 0.2835, 0.0887, 0.7466], ["Ba", 0.2905, 0.0841, 0.9512], ["Ba", 0.3923, 0.4879, 0.6882], ["O", 0.3847, 0.5075, 0.4876], ["O", 0.684, 0.2054, 0.1692], ["Ba", 0.7239, 0.3, 0.9775], ["Sr", 0.6334, 0.2796, 0.6186], ["Sr", 0.8696, 0.2088, 0.2595], ["O", 0.5744, 0.6018, 0.2701], ["O", 0.4947, 0.1045, 0.957], ["Ba", 0.1115, 0.7212, 0.3357], ["O", 0.425, 0.1726, 0.3115], ["O", 0.0758, 0.9528, 0.9441], ["Sr", 0.9077, 0.9058, 0.3183], ["O", 0.7698, 0.9811, 0.9268], ["O", 0.3399, 0.8414, 0.9013], ["O", 0.4301, 0.8242, 0.3875], ["O", 0.2641, 0.4005, 0.2931], ["O", 0.8623, 0.6734, 0.6808], ["O", 0.5988, 0.3515, 0.4262], ["O", 0.8379, 0.4131, 0.2554], ["Sr", 0.8727, 0.309, 0.7374], ["O", 0.9566, 0.9971, 0.4744], ["Ba", 0.4856, 0.9055, 0.0149], ["Ba", 0.3648, 0.9777, 0.2882], ["Ba", 0.6229, 0.401, 0.2142], ["Ba", 0.0244, 0.1663, 0.4972], ["Ba", 0.7313, 0.0133, 0.1108], ["Ba", 0.4399, 0.3257, 0.8861], ["O", 0.7866, 0.8165, 0.1973], ["O", 0.8926, 0.3758, 0.9064], ["O", 0.7126, 0.4843, 0.0471], ["Ba", 0.092, 0.3241, 0.9485], ["O", 0.172, 0.1926, 0.0684], ["Ba", 0.7217, 0.7554, 0.5668], ["Ba", 0.9322, 0.0487, 0.8319], ["O", 0.8487, 0.9407, 0.6978], ["O", 0.8048, 0.1953, 0.4427], ["Sr", 0.0839, 0.0273, 0.1166], ["Sr", 0.5776, 0.5382, 0.4715], ["O", 0.9074, 0.6788, 0.9393], ["O", 0.5983, 0.8649, 0.706], ["Ba", 0.2233, 0.2186, 0.2546], ["Ba", 0.5092, 0.9194, 0.5477], ["O", 0.2857, 0.9651, 0.1162], ["O", 0.2532, 0.3644, 0.8342], ["O", 0.2543, 0.2569, 0.5302], ["O", 0.0551, 0.5468, 0.4045], ["O", 0.7154, 0.2257, 0.7856], ["O", 0.7795, 0.4153, 0.6206], ["Sr", 0.1882, 0.2411, 0.7095], ["O", 0.5828, 0.6227, 0.6368], ["Ba", 0.6107, 0.8225, 0.2888], ["Sr", 0.7861, 0.0356, 0.5482], ["O", 0.7528, 0.5866, 0.4385], ["Ba", 0.555, 0.5831, 0.0247], ["Ba", 0.6162, 0.1317, 0.3708], ["Sr", 0.4999, 0.1758, 0.1318], ["O", 0.0572, 0.8422, 0.1957], ["Sr", 0.8938, 0.5155, 0.0239], ["O", 0.0444, 0.2478, 0.3215], ["O", 0.4729, 0.3608, 0.0815], ["Sr", 0.3925, 0.1602, 0.6178], ["Ba", 0.7808, 0.6188, 0.2586], ["O", 0.465, 0.3159, 0.6752], ["Ba", 0.4779, 0.7338, 0.7852], ["O", 0.5398, 0.9822, 0.1985], ["Ba", 0.2001, 0.9008, 0.7889], ["O", 0.1199, 0.7466, 0.7125], ["O", 0.5689, 0.1065, 0.5728], ["O", 0.5126, 0.5106, 0.8471], ["O", 0.9082, 0.0466, 0.1784], ["Ba", 0.3903, 0.6427, 0.3317], ["Ba", 0.7596, 0.8068, 0.8339], ["Ba", 0.6244, 0.0538, 0.8046], ["Ba", 0.9892, 0.8462, 0.5978], ["O", 0.0806, 0.4711, 0.0648], ["Ba", 0.2128, 0.7938, 0.0582], ["Sr", 0.9159, 0.591, 0.5163], ["O", 0.2686, 0.6564, 0.1837], ["O", 0.6791, 0.921, 0.4448], ["Sr", 0.41, 0.3288, 0.4152], ["Ba", 0.2775, 0.4778, 0.1134], ["O", 0.9418, 0.7532, 0.4314], ["Ba", 0.032, 0.4293, 0.2527]]}, "structure_after_r2scan": {"lattice_angstrom": [[13.013, -0.242, 0.419], [-0.242, 13.11, 0.213], [0.419, 0.213, 12.428]], "sites_fractional": [["Ba", 0.6977, 0.5082, 0.7567], ["Ba", 0.1682, 0.4516, 0.4997], ["O", 0.086, 0.2925, 0.6037], ["O", 0.5833, 0.7875, 0.9594], ["Ba", 0.9855, 0.627, 0.8054], ["Sr", 0.7969, 0.3959, 0.403], ["Ba", 0.9211, 0.8366, 0.0508], ["O", 0.3049, 0.042, 0.7182], ["Ba", 0.2469, 0.0847, 0.9181], ["Ba", 0.4131, 0.4418, 0.6717], ["O", 0.3729, 0.4974, 0.4881], ["O", 0.6664, 0.1929, 0.1679], ["Ba", 0.687, 0.2475, 0.9132], ["Sr", 0.6789, 0.2763, 0.6072], ["Sr", 0.8506, 0.2087, 0.2229], ["O", 0.5207, 0.6263, 0.28], ["O", 0.5266, 0.1163, 0.9299], ["Ba", 0.0927, 0.7267, 0.367], ["O", 0.4179, 0.151, 0.3246], ["O", 0.0814, 0.9242, 0.9308], ["Sr", 0.8784, 0.9152, 0.3267], ["O", 0.7997, 0.9671, 0.9341], ["O", 0.3198, 0.8215, 0.9091], ["O", 0.4195, 0.8561, 0.4379], ["O", 0.2207, 0.3591, 0.3414], ["O", 0.8283, 0.6713, 0.6976], ["O", 0.6077, 0.3516, 0.414], ["O", 0.8476, 0.407, 0.2013], ["Sr", 0.9271, 0.3259, 0.7051], ["O", 0.9673, 0.0075, 0.4727], ["Ba", 0.4604, 0.9251, 0.9968], ["Ba", 0.3368, 0.9817, 0.3069], ["Ba", 0.6252, 0.3799, 0.1944], ["Ba", 0.0247, 0.1849, 0.4353], ["Ba", 0.7097, 0.9929, 0.1099], ["Ba", 0.4538, 0.3879, 0.946], ["O", 0.7607, 0.8117, 0.1983], ["O", 0.9545, 0.4368, 0.8528], ["O", 0.6733, 0.4326, 0.9856], ["Ba", 0.1303, 0.3521, 0.9094], ["O", 0.0791, 0.1689, 0.9394], ["Ba", 0.6915, 0.7672, 0.5734], ["Ba", 0.9403, 0.0543, 0.8317], ["O", 0.8223, 0.9275, 0.6955], ["O", 0.8185, 0.21, 0.4244], ["Sr", 0.0552, 0.0712, 0.1143], ["Sr", 0.5723, 0.5338, 0.4492], ["O", 0.8603, 0.6583, 0.9782], ["O", 0.5731, 0.8503, 0.7102], ["Ba", 0.2502, 0.2514, 0.1866], ["Ba", 0.4573, 0.9548, 0.5989], ["O", 0.257, 0.0279, 0.1197], ["O", 0.3058, 0.283, 0.8265], ["O", 0.3856, 0.2742, 0.5888], ["O", 0.0224, 0.5386, 0.3939], ["O", 0.7995, 0.187, 0.7478], ["O", 0.8101, 0.4189, 0.6051], ["Sr", 0.2316, 0.205, 0.6658], ["O", 0.5664, 0.5885, 0.6466], ["Ba", 0.5888, 0.8308, 0.3105], ["Sr", 0.7945, 0.0514, 0.5473], ["O", 0.7484, 0.5745, 0.4134], ["Ba", 0.6052, 0.6389, 0.0807], ["Ba", 0.6055, 0.13, 0.3876], ["Sr", 0.4891, 0.1494, 0.1341], ["O", 0.027, 0.823, 0.2111], ["Sr", 0.8482, 0.4761, 0.0129], ["O", 0.044, 0.2169, 0.23], ["O", 0.4424, 0.3322, 0.1398], ["Sr", 0.4578, 0.184, 0.7448], ["Ba", 0.847, 0.6561, 0.2624], ["O", 0.5763, 0.3336, 0.764], ["Ba", 0.4618, 0.7077, 0.8252], ["O", 0.5049, 0.9637, 0.1906], ["Ba", 0.1994, 0.8638, 0.7723], ["O", 0.1046, 0.7266, 0.6676], ["O", 0.5971, 0.1067, 0.6118], ["O", 0.4522, 0.5712, 0.9846], ["O", 0.882, 0.037, 0.1703], ["Ba", 0.3634, 0.676, 0.3959], ["Ba", 0.7573, 0.789, 0.8524], ["Ba", 0.6609, 0.0098, 0.7851], ["Ba", 0.9691, 0.8473, 0.5967], ["O", 0.1957, 0.4166, 0.0794], ["Ba", 0.201, 0.8281, 0.0894], ["Sr", 0.8865, 0.587, 0.5317], ["O", 0.2496, 0.6959, 0.2383], ["O", 0.7002, 0.9456, 0.4263], ["Sr", 0.4021, 0.3209, 0.4048], ["Ba", 0.3301, 0.5336, 0.1552], ["O", 0.9013, 0.7561, 0.4383], ["Ba", 0.053, 0.4203, 0.2306]]}, "run_times": ["r²SCAN and HSE06 on the channel's crystal in our DFT code (8 atoms): 8 s on 16 vCPUs (Intel Xeon).", "melt and quench of the insulator on the channel with PET-MAD, 10 runs (266 atoms): 1,106 to 1,861 s each on 16 vCPUs (AMD EPYC).", "r²SCAN relaxation of the stack in our DFT code, 10 runs (362 atoms): 361 to 1,003 s each on 16 vCPUs (Intel Xeon).", "melt, quench and vibrations of the glass with PET-MAD, on its energy's gradient, 6 runs (92 atoms): 1,599 to 2,182 s each on 4 vCPUs (Intel Xeon).", "r²SCAN relaxation of the glass in our DFT code, 6 runs (92 atoms): 486 to 1,267 s each on 16 vCPUs (AMD EPYC, Intel Xeon).", "levels of the glass in our DFT code, once with HSE06 and twice with dielectric-dependent PBE0, 6 runs (92 atoms): 263 to 602 s each on 16 vCPUs (AMD EPYC, Intel Xeon)."]}